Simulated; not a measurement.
{"formula": "WOCl4", "space_group": "I4", "property": "the optical frequencies, with the atoms that move in each", "method": {"name": "lattice dynamics at Γ, starting from the crystal as relaxed in optB86b-vdW", "program": "VASP 6.6.1", "run_in": "optB86b-vdW", "as_run": ["VASP calculated the vibrations at Γ from displacements in optB86b-vdW, for the relaxed crystal."], "in_general": "The harmonic frequencies at the zone centre of the primitive cell are calculated in the ground state's own method and magnetic order, for a metal or an insulator. They leave out the longitudinal shift, anharmonicity and the rest of the zone, so they can't show that a crystal is stable. Against 15 or more crystals' measurements, r²SCAN's and HSE06's highest frequency was typically 2 or 3% off, more if soft. Our DFT code gives the force constants, or VASP the forces on displaced atoms, from which our own scripts take them. The scripts impose the crystal's symmetry and the acoustic sum rule, and find the modes."}, "notes": ["VASP calculated the vibrations at Γ from displacements in optB86b-vdW, for the relaxed crystal."], "values": {"lowest_optical_vibration_at_Γ_in_cm⁻¹": 82, "highest_vibration_at_Γ_without_the_longitudinal_shift_in_cm⁻¹": 775}, "structure": {"cell": {"a": 8.462, "c": 3.896}, "sites": [["W", "2a", 0, 0, 0], ["O", "2a", 0, 0, 0.4506], ["Cl", "8c", 0.071, 0.7393, 0.9312]], "relaxed_in": "optB86b-vdW", "starting_structure": "a measured one from the Crystallography Open Database"}, "notes_on_the_results": {"notes": ["Optical vibrations at Γ in cm⁻¹, each with the element that has the largest share of its kinetic energy: 82 (100% Cl), 109 (100% Cl), 128 (×2, 92% Cl), 140 (×2, 86% Cl), 154 (59% Cl), 211 (100% Cl), 319 (100% Cl), 329 (×2, 57% O), 357 (×2, 62% Cl), 384 (99% Cl), 775 (94% O). In a polar crystal these are the transverse frequencies.", "Each element's frequency in cm⁻¹, if one of its atoms moved in every primitive cell, all in step, with the other atoms held, as a root mean square over sites and directions: W 195, O 509 and Cl 222. That leaves out the forces between an atom and its own copies, the nearest 3.9 Å away, so an atom that moved alone could be far faster. The root mean square of all the frequencies at Γ, with the three acoustic ones as zero, is 287 cm⁻¹."]}, "run_times": {"this_calculation": ["VASP, optB86b-vdW forces in one displaced cell for Γ phonons, 12 runs (6 atoms, 160 k-points): 82 s to 16 min each on 16 vCPUs, summing to 40 min."]}}